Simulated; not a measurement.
{"formula": "Cd2Sn2As3P", "space_group": "C2", "property": "surface energy and band edges", "of": {"face": "(1 1 0)", "terminations": ["half a plane of Cd, with As at 0.60 Å beneath it as cut", "half a plane of Cd, with As at 0.76 Å beneath it as cut"]}, "method": {"name": "r²SCAN+rVV10 on a slab, with HSE06 for the band edges that are marked so", "program": "dft", "known_error": "We haven't tested such a face's values against measurement."}, "notes": ["The surface stress is rough: in our test on one face of a metal, it went from 0.8 to 1.9 N/m with the mesh and the thickness.", "The cut leaves half of one plane on each side, and a face that ends in a whole plane can have very different values.", "The cut breaks 6.2 Cd–As (2.64 to 2.65 Å), 2.5 Sn–As (2.61 Å) and 1.2 Cd–P (2.56 Å) bonds per nm², for the two new faces together.", "The slab's two sides differ, so its energy and stress are their means, and any pair of numbers is in the order of the terminations.", "The slab is bare and stoichiometric. A learned potential (PET-OMat) chose its cut and starting positions, from which r²SCAN+rVV10 relaxed it, with its middle held. A reconstruction may have been missed.", "The values leave out spin–orbit coupling."], "caution": "Some of these results are doubtful; see the notes after them.", "structure": {"cell": {"a": 13.291, "b": 6.078, "c": 6.041, "beta": 116.77}, "sites": [["Cd", "4c", 0.1203, 0, 0.8598], ["Sn", "4c", 0.1243, 0.4888, 0.3771], ["As", "2a", 0, 0.7384, 0], ["As", "4c", 0.2503, 0.7401, 0.7495], ["P", "2b", 0, 0.2547, 0.5]], "relaxed_in": "r²SCAN+rVV10", "starting_structure": "a calculated one from the Open Quantum Materials Database", "slab": {"atoms": 64, "thickness_A": 21.6, "surface_cell": {"a": 7.31, "b": 11.27, "gamma": 102.1}}}, "values": {"mean_surface_energy_J_per_m2": 0.79, "ionisation_energy_eV": null, "electron_affinity_eV": null, "mean_tensile_surface_stress_averaged_over_directions_N_per_m": 0.8, "outer_atoms_move_out_from_slab_middle_A": [{"Cd": -0.94}, {"Cd": -1.14}]}, "ground_state": {"method": "r²SCAN+rVV10", "program": "dft", "energy_above_hull_meV_per_atom": 2, "magnetic_order": "none"}, "notes_on_the_results": {"notes": ["Once relaxed, the slab seems to have an electric field inside, which tilts its levels from one face to the other. So its levels are unreliable, and aren't given as values.", "Relaxing forms new As–P bonds of 2.40 Å.", "It moves As atoms by up to 1.4 Å, so the values are of a face that has rearranged, and may no longer end as it was cut.", "The slab has no gap, because its faces have states of their own or charge passes between them. Moments or a larger reconstruction could open a gap and lower the energy.", "Another cut of this face, which the learned potential puts about as low or lower, wasn't calculated to the end or failed a check.", "The remaining notes are on the crystal's structure and ground state.", "In r²SCAN+rVV10, a gap as narrow as this crystal's is often half the real one, or less."]}, "run_times": {"this_property": ["The learned potential PET-OMat, first guess at the structure, which DFT may not use (8 atoms): 6 s on 4 vCPUs (Intel Xeon).", "The learned potential PET-OMat, screening and relaxations of candidate slabs, 3 runs (at most 128 atoms): from 65 s (1 face) to 6.7 min (15 faces) on 16 vCPUs (AMD EPYC), summing to 9.0 min.", "r²SCAN+rVV10 single point, 10 runs: from 33 s (8 atoms, 140 k-points) to 4.4 min (16 atoms, 480 k-points) on 4 vCPUs, summing to 18 min.", "r²SCAN+rVV10 single point, 17 runs: from 35 s (48 atoms, 6 k-points, cell with vacuum) to 4.6 min (64 atoms, 40 k-points, cell with vacuum) on 16 vCPUs (AMD EPYC), summing to 32 min.", "r²SCAN+rVV10 relaxation in a fixed cell, 7 runs (cell with vacuum): from 90 s (48 atoms, 8 k-points, 7 steps) to 5.5 min (64 atoms, 20 k-points, 6 steps) on 16 vCPUs (AMD EPYC), summing to 17 min.", "HSE06 single point (8 atoms, 75 k-points): 19 s on 16 vCPUs (AMD EPYC).", "HSE06 single point with band energies (8 atoms, 75 k-points, bands at 5 k-points): 31 s on 16 vCPUs (AMD EPYC).", "r²SCAN+rVV10 single point with band energies, 2 runs (8 atoms, bands at 1 k-point): 16 s (75 k-points) and 31 s (5×5×5 k-mesh) on 4 vCPUs.", "r²SCAN+rVV10 single point with band energies, 2 runs (64 atoms, 15 k-points, bands at 14 k-points, cell with vacuum): 2.1 to 3.4 min each on 16 vCPUs (AMD EPYC).", "HSE06 single point, 3 runs (48 atoms, 6 k-points, cell with vacuum): 39 to 95 min each on 32 vCPUs (AMD EPYC), summing to 2.9 h.", "Together these used 113 vCPU-hours.", "These runs were for 6 cuts of its faces together."]}}